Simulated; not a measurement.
{"formula": "Ca3Ni6IrB2", "space_group": "R-3m", "property": "electric field gradients and quadrupole couplings", "method": {"name": "r²SCAN", "program": "our DFT code", "known_error": "These runs use's own PAW data, which differ from the ground state's."}, "notes": ["The gradients are for atoms at rest. Vzz is the tensor's principal value of largest size. A coupling is the size of eQVzz/h, for the isotope's tabulated quadrupole moment Q (Stone, IAEA, INDC(NDS)-0833, 2021). A site's number counts its element's sites in the structure's order.", "Spin–orbit coupling is left out, which can move the gradients at and beside Ir. In our tests it moved some heavy elements' by next to nothing, and Bi's in Bi₂Se₃ by over half."], "caution": "Some of these results are doubtful; see the notes after them.", "values": {"sites": {"Ca1": {"Vzz_1e21_V_per_m2": 4.81, "asymmetry": 0.0, "isotope": "43Ca", "quadrupole_coupling_size_MHz": 4.74, "highest_NQR_line_MHz": 1.02}, "Ca2": {"Vzz_1e21_V_per_m2": 0.19, "asymmetry": 0.0, "isotope": "43Ca", "quadrupole_coupling_size_MHz": 0.185, "highest_NQR_line_MHz": 0.04}, "Ni": {"Vzz_1e21_V_per_m2": -2.06, "asymmetry": 0.4, "isotope": "61Ni", "quadrupole_coupling_size_MHz": 8.08, "highest_NQR_line_MHz": 4.15}, "Ir": {"Vzz_1e21_V_per_m2": -36.6, "asymmetry": 0.0, "Vzz_axis": "along c", "isotope": "191Ir", "quadrupole_coupling_size_MHz": 723, "highest_NQR_line_MHz": 362}, "B": {"Vzz_1e21_V_per_m2": -0.39, "asymmetry": 0.0, "isotope": "11B", "quadrupole_coupling_size_MHz": 0.383, "highest_NQR_line_MHz": 0.192}}}, "structure": {"cell": {"a": 5.105, "c": 21.521}, "sites": [["Ca", "3a", 0, 0, 0], ["Ca", "6c", 0, 0, 0.1459], ["Ni", "18h", 0.1613, 0.8387, 0.3965], ["Ir", "3b", 0, 0, 0.5], ["B", "6c", 0, 0, 0.33]], "relaxed_in": "r²SCAN", "starting_structure": "a guess, made by putting other elements into another crystal's structure, and relaxing or resizing it with learned potentials"}, "ground_state": {"method": "r²SCAN", "program": "our DFT code", "energy_above_hull_meV_per_atom": 0, "magnetic_order": "none"}, "notes_on_the_results": {"notes": ["By Löwdin's projections in our DFT code, Ir's d orbitals hold 8.24 electrons, and dxy + dx²−y² − (dxz + dyz)/2 − dz² is +0.17, with z along the axis of Vzz. These counts move charge from anions to cations, so they compare only between sites with like neighbours, and to about 0.03 electron. A positive imbalance makes Vzz more positive, but uneven p orbitals, which aren't counted, often outweigh it.", "The gradient at Ir is less sure than the known error says.", "The gradient at Ni is less sure than the known error says. In our repeats of gradients over 0.3 × 10²¹ V/m² that passed our other checks, our DFT code's and VASP's sizes differed by over a quarter at 17 of 48 sites of Ni, against 4% of the sites of most other elements.", "At Ca1, Ca2, Ni and B, a coarser mesh of k-points may change the gradient by up to a quarter, or by 0.04 × 10²¹ V/m² where it is small."]}, "run_times": {"this_property": ["Our DFT code, r²SCAN single point with electric field gradients (12 atoms, 1,323 k-points): 89 s on 4 vCPUs (Intel Xeon).", "Our DFT code, r²SCAN single point with electric field gradients on a coarser k-mesh as a check (12 atoms, 675 k-points): 28 s on 4 vCPUs (Intel Xeon).", "Our DFT code, r²SCAN single point (12 atoms, 675 k-points): 38 s on 4 vCPUs (AMD EPYC).", "Together these used 10 vCPU-minutes."]}}